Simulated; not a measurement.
{"fragment": "cyclo[C(CCH)CCCHCH]", "formula": "C7H3", "face": "Ir(211)", "about": "Part of a network of reactions for the thermal atomic layer deposition of Ir on itself. The slab was cut from the crystal at rev-vdW-DF2's lattice (a = 3.859 Å), and is 8.5 Å thick, with its lowest 50% of atoms held. It has (111) terraces three atoms wide, between (100) steps. In rev-vdW-DF2's tests of this slab with Cl, CO and an adatom, a finer k-mesh than the energies' moved an energy of adsorption by up to 0.008 eV (0.4%), a wider cell (where the site was the same) by 0.009 eV (0.5%), and more held layers by 0.02 eV (1.2%), where the percentages are of those energies' mean size.", "method": "Plane-wave PAW DFT. rev-vdW-DF2 made the structures and vibrations, from starts that learned potentials proposed, and r²SCAN+rVV10, optB88-vdW and RPBE are single points on those structures. optB88-vdW is close kin to rev-vdW-DF2, so their agreement shows little, and RPBE has no dispersion, so it binds large fragments too weakly. A star marks what is adsorbed. Each fragment is alone in its cell on a clean face, where a film that grows is crowded and rough. Energies are electronic, with no zero-point energy unless they say so. The slab is Ir72, with its lowest 36 atoms held, in a cell of 1.09 nm² by 25 Å, with a dipole correction. Its k-mesh is 2×2 shifted for structures and 3×3 shifted for energies, which are extrapolated from a Gaussian smearing of 0.2 eV. Each energy had a search for lower electronic states. rev-vdW-DF2's also tested for a magnet, and the other methods have spin only where it found one. Free molecules and solids were relaxed in rev-vdW-DF2 too, in cells and meshes of their own, and each method has one cutoff for them and the slab. Atoms count as bonded within 1.22 times the sum of their covalent radii plus 0.1 Å, and hollows of different stacking aren't told apart. Wavenumbers are with the slab held still, so by the reduced mass the stretch of a bond to one of its atoms is too low, by up to about half where that atom is much the lighter.", "search": "The learned potential PET-MAD relaxed 112 starts, which were made by docking it at random sites. It then tried 96 changes to the lowest. Another learned potential relaxed 144 more starts. DFT relaxed 5 of the proposed structures.", "known_errors": ["Against 9 binding energies of H, O and small molecules on Ru, Rh and Ir, derived from measurements, the mean absolute error was 0.33 eV (29% of the mean size) in rev-vdW-DF2, 0.49 (43%) in r²SCAN+rVV10, 0.33 (29%) in optB88-vdW and 0.29 (25%) in RPBE. In rev-vdW-DF2, all of them were too strong. RPBE's error is mostly that of NH₃ and two alkanes, which it binds too weakly or not at all. In rev-vdW-DF2, 7 differences between them of over 0.2 eV (0.61 on average) were 25% off, and 100% had the right sign. So rev-vdW-DF2 missed our pass mark (0.2 eV and 25%, with differences under 50% off and 85% right in sign). Trends between faces are barely tested. No measured case had a halogen, a precursor or a large ligand, or was on Mo or a compound.", "A random 75 early fragments were searched again, about three times as hard and from another seed. In rev-vdW-DF2 that found a state over 0.1 eV lower (3% of a mean formation energy) in 6 of them, by at most 0.8 eV. The larger ones among them had had about 50 to 65 starts on PET-MAD, where later ones have 112."], "first_starts_that_became_something_else_on_PET-MAD": {"CHCCCHCHCC*": 2, "CHCHC(CC)CCH*": 1, "CHCC(CC)CHC* + H*": 1, "CHCC(C)CHCHC*": 1, "others": 1}, "formation_energy_eV": {"reaction": "7 CH4(g) → cyclo[C(CCH)CCCHCH]* + 12.5 H2(g)", "rev-vdW-DF2": 7.52, "r²SCAN+rVV10": 8.38, "optB88-vdW": 7.71, "RPBE": 9.73, "range": "2.21 eV, 27% of their mean size (0.86 eV without RPBE)", "signs": "agree"}, "in_rev-vdW-DF2": {"bonded": "C to 2 Ir (×4)", "bonds_to_the_slab_Å": {"C1–Ir(s)": [2.13, 2.15], "C3–Ir(s)": [2.01, 2.42], "C5–Ir(s)": [1.99, 2.33], "C6–Ir(s)": [2.12, 2.22]}, "own_bonds_Å": {"C1–C3": 1.43, "C3–C4": 1.46, "C4–C5": 1.47, "C5–C6": 1.48, "C6–C7": 1.46, "C4–C9": 1.44, "C7–C9": 1.39}, "bader_charge_e": -0.78, "bader_charges_e": {"C1": -0.24, "C3": -0.2, "C4": -0.02, "C5": -0.22, "C6": -0.25, "C7": -0.01, "C9": -0.01}, "work_function_eV": {"clean": 5.53, "with_it": 4.84}, "d_band_centre_of_the_bonded_atoms_when_clean_eV": -2.05, "largest_move_of_a_slab_atom_Å": 0.2, "wavenumbers_cm-1": "74 184 220 240 306 318 353 420 496 514 561 596 704 731 754 822 894 897 1022 1030 1055 1095 1126 1182 1288 1367 1386 2988 3106 3123", "poses_and_their_eV_above_it_on_the_structures_mesh": [["C to 2 Ir (×3); C to 1 Ir", -0.01], ["C to 2 Ir (×4)", 0.0], ["C to 2 Ir (×4); C to 1 Ir", 0.02]], "structure_Å": "C1 0.00 0.00 1.55; H2 0.22 0.28 2.59; C3 -0.30 -1.32 1.09; C4 -0.28 -2.73 1.46; C5 -0.57 -3.75 0.45; C6 -0.79 -5.06 1.09; C7 -0.57 -4.78 2.51; H8 -0.65 -5.52 3.30; C9 -0.23 -3.45 2.71; H10 -0.01 -3.00 3.68; Ir(s) -0.66 1.51 0.18; Ir(s) 1.51 -0.09 0.05; Ir(s) -0.99 -0.93 -0.76; Ir(s) -1.30 -3.50 -1.39; Ir(s) 1.22 -2.72 -0.63; Ir(s) -0.58 -6.91 0.09; Ir(s) -2.73 -5.30 0.06"}, "run_times": ["a search for a fragment's poses with the learned potential PET-MAD (82 atoms): 629 s on 16 vCPUs (AMD EPYC).", "relaxations with a learned potential, and not DFT (82 atoms): 24 s on one shared H100.", "rev-vdW-DF2 relaxation of a slab, 6 runs (72 to 82 atoms): 37 to 1,328 s each on 16 vCPUs (AMD EPYC, Intel Xeon).", "rev-vdW-DF2 single point on a slab, with a search for lower electronic states, 4 runs (72 to 82 atoms): 23 to 610 s each on 16 vCPUs (AMD EPYC).", "r²SCAN+rVV10 single point on a slab, with a search for lower electronic states, 2 runs (72 to 82 atoms): 120 to 416 s each on 16 vCPUs (AMD EPYC, Intel Xeon).", "optB88-vdW single point on a slab, with a search for lower electronic states, 2 runs (72 to 82 atoms): 48 to 76 s each on 16 vCPUs (AMD EPYC).", "RPBE single point on a slab, with a search for lower electronic states, 2 runs (72 to 82 atoms): 37 to 55 s each on 16 vCPUs (AMD EPYC).", "rev-vdW-DF2 force constants of an adsorbate by finite differences in the DFT code, 2 runs (82 atoms): 754 to 1,592 s each on 16 vCPUs (Intel Xeon)."]}